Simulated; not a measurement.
{"formula": "CdGaPS", "space_group": "R3m", "property": "large polarons", "method": {"name": "r²SCAN, by Fröhlich's model and Feynman's solution of it, from the band masses, the Born charges and the vibrations at Γ", "program": "dft", "known_error": "In our tests on six simple semiconductors and halides, the electrons' coupling lay within 20% of the value that follows from measurements in five (listed by Devreese, arXiv:cond-mat/0004497) and was half of it in CuCl (whose measured phonon we took from memory), and holes, edges of d or f bands and compounds of Pb, Bi or Po weren't tested."}, "notes": ["Masses are in electron masses, at the polar phonons' energy from each band edge, and α is the Fröhlich coupling. The model leaves out short-range forces, which can trap a carrier whatever its α.", "The remaining notes are on the crystal's structure and ground state.", "The gap in r²SCAN is typically 20 to 30% too narrow, by our tests."], "structure": {"cell": {"a": 3.949, "c": 19.997}, "sites": [["Cd", "3a", 0, 0, 0], ["Ga", "3a", 0, 0, 0.4949], ["P", "3a", 0, 0, 0.1261], ["S", "3a", 0, 0, 0.6112]], "relaxed_in": "r²SCAN", "starting_structure": "a calculated one, made by putting other elements into a structure from the Materials Project or the Crystallography Open Database and relaxing it with the learned potential PET-OMat"}, "values": {"electron_frohlich_coupling": 0.255, "electron_polaron_binding_meV": 10, "electron_polaron_mass_m_e": 0.13, "hole_frohlich_coupling": 0.501, "hole_polaron_binding_meV": 21, "hole_polaron_mass_m_e": 0.54, "mean_longitudinal_polar_phonon_meV": 40}, "ground_state": {"method": "r²SCAN", "program": "dft", "energy_above_hull_meV_per_atom": 39, "magnetic_order": "none"}, "notes_on_the_results": {"notes": ["ε∞ is 7.48 and ε₀ is 10.5, and 1/ε∞ − 1/ε₀, as a mean over directions, is 0.0385. The longitudinal polar modes that screen most lie between 32 and 46 meV.", "Electrons, at Γ: the conductivity mass is 0.13, and α uses ⟨√m⟩² = 0.13. Summed over the polar modes, α is 0.26, and with a mean phonon of 40 meV the length √(ħ/2mω) is 27.1 Å. The polaron is bound by 10.4 meV, and its mass is 0.13.", "Holes, at Γ: the conductivity mass is 0.49, and α uses ⟨√m⟩² = 0.49, over 2 bands. Summed over the polar modes, α is 0.50, and with a mean phonon of 41 meV the length √(ħ/2mω) is 13.8 Å. The polaron is bound by 20.5 meV, and its mass is 0.54. With the band's anisotropy, the coupling is taken to add to the polaron's mass as α = 0.56 would in a round band. By direction and band, the masses run from about 0.10 to 2.4 or more, so one mass stands for them only roughly."]}, "run_times": {"this_property": ["r²SCAN DFPT Γ-point phonons, permittivity and Born charges with their ground state (4 atoms, 196 k-points, 784-point k-mesh for the density and further k-points of its own for the field's response): 95 s on 4 vCPUs (AMD EPYC).", "r²SCAN single point with band energies (4 atoms, 108 k-points, bands at 56 k-points): 8 s on 4 vCPUs (AMD EPYC).", "Together these used 6.9 vCPU-minutes."]}}